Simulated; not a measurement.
{"formula": "MgSc2S4", "space_group": "Fd-3m", "property": "electronic permittivity and Born charges", "method": {"name": "HSE06 perturbation theory, with the ions held, on the structure from r²SCAN", "program": "dft", "known_error": "In our tests of HSE06 on 19 crystals without moments, the electronic permittivity was typically 2% from the measured one, and at worst 35% too low."}, "notes": ["The indices and the reflectance, at normal incidence, hold well below the gap and above the vibrations, and the polarisability is by Clausius and Mossotti's relation.", "Tensors have x along a and y in the plane of a and b, and a Born tensor is that of the atom at its site's listed position, with a row for each direction of the field.", "The structure's stability wasn't tested in HSE06.", "The remaining notes are on the crystal's structure and ground state.", "The gap in r²SCAN is typically 20 to 30% too narrow, by our tests."], "structure": {"origin_choice": 2, "cell": {"a": 10.663}, "sites": [["Mg", "8a", 0.125, 0.125, 0.125], ["Sc", "16d", 0.5, 0.5, 0.5], ["S", "32e", 0.2577, 0.2577, 0.2577]], "relaxed_in": "r²SCAN", "starting_structure": "a measured one from the Crystallography Open Database"}, "values": {"electronic_permittivity": 5.36, "refractive_index": 2.31, "principal_refractive_indices": [2.314, 2.314, 2.314], "birefringence": 0.0, "reflectance_below_the_gap": 0.157, "electronic_polarisability_Å3_per_formula_unit": 21.4, "electronic_permittivity_tensor": [[5.36, 0, 0], [0, 5.36, 0], [0, 0, 5.36]], "born_charges_e": [{"site": "Mg", "mean": 2.35}, {"site": "Sc", "mean": 3.44, "tensor": [[3.44, 0.76, 0.76], [0.76, 3.44, 0.76], [0.76, 0.76, 3.44]]}, {"site": "S", "mean": -2.31}]}, "ground_state": {"method": "r²SCAN", "program": "dft", "energy_above_hull_meV_per_atom": 0, "magnetic_order": "none"}, "run_times": {"this_property": ["HSE06 single point (14 atoms, 16 k-points): 7 s on 16 vCPUs (AMD EPYC).", "HSE06 DFPT permittivity and Born charges with their ground state (14 atoms, 16 k-points, 32-point k-mesh for the field's response in a reduced basis, 2×2×2 k-mesh for the exact exchange in that response): 16 min on 16 vCPUs (AMD EPYC).", "Together these used 4.3 vCPU-hours."]}}